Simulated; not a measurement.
{"formula": "Rb2TlAlCl6", "space_group": "P2_1/c", "property": "Bader charges", "method": {"name": "r²SCAN+rVV10, with Bader's analysis of the density", "program": "our DFT code", "known_error": "In our tests on over 100 crystals, our DFT code's and VASP's mean charges of an element differed by 0.01 e in the median, and by about 0.3 e at most, in perchlorates, where our DFT code's match a calculation with all the electrons."}, "notes": ["A Bader charge is not an oxidation state: in a salt it's usually smaller, and in an alloy it also counts how the atoms share the space.", "Our own script averages the atoms' charges, and gives any maximum of the density on a bond between two like atoms of a non-metal or metalloid to those atoms.", "The values leave out spin–orbit coupling.", "The remaining notes are on the crystal's structure and ground state.", "Without spin–orbit coupling, the gap in r²SCAN+rVV10 of a halide of Tl or Pb is typically about 10% too narrow.", "With spin–orbit coupling a gap in r²SCAN+rVV10 is usually too narrow, so it needn't be nearer the real one than the gap without."], "values": {"mean_charges_e": {"Rb": 0.88, "Tl": 0.75, "Al": 2.47, "Cl": -0.83}, "mean_basin_volumes_Å3": {"Rb": 28.6, "Tl": 30.3, "Al": 4.2, "Cl": 32.7}}, "structure": {"cell": {"a": 7.219, "b": 7.633, "c": 12.802, "beta": 124.75}, "sites": [["Rb", "4e", 0.2755, 0.0672, 0.753], ["Tl", "2a", 0, 0, 0], ["Al", "2d", 0.5, 0, 0.5], ["Cl", "4e", 0.2081, 0.0154, 0.2849], ["Cl", "4e", 0.2671, 0.6618, 0.0366], ["Cl", "4e", 0.3781, 0.2381, 0.0386]], "relaxed_in": "r²SCAN+rVV10", "starting_structure": "a calculated one from the Alexandria database"}, "ground_state": {"method": "r²SCAN+rVV10", "program": "our DFT code", "energy_above_hull_meV_per_atom": 33, "magnetic_order": "none"}, "run_times": {"this_property": ["Our DFT code, r²SCAN+rVV10 single point with Bader charges (20 atoms, 72 k-points): 10 s on 16 vCPUs (AMD EPYC)."]}}